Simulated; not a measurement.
{"step": "CH3NCH2* → CH3NCH* + H*", "face": "NiAl(100)", "about": "Part of a network of reactions for the thermal atomic layer deposition of NiAl on itself. The slab was cut from the crystal at rev-vdW-DF2's lattice (a = 2.881 Å), and is 8.6 Å thick, with its lowest 57% of atoms held and Al outermost. In rev-vdW-DF2 its surface energy is 26% above that of the lowest face that was tried, (110), at chemical potentials midway between those of the film's equilibria with its two neighbouring solids. In rev-vdW-DF2's tests of this slab with Cl, CO and an adatom, a finer k-mesh than the energies' moved an energy of adsorption by up to 0.02 eV (1.4%), a wider cell (where the site was the same) by 0.007 eV (0.4%), and more held layers by 0.03 eV (1.9%), where the percentages are of those energies' mean size.", "method": "Plane-wave PAW DFT in our DFT code. rev-vdW-DF2 made the structures and vibrations, from starts that learned potentials proposed, and r²SCAN+rVV10, optB88-vdW and RPBE are single points on those structures. optB88-vdW is close kin to rev-vdW-DF2, so their agreement shows little, and RPBE has no dispersion, so it binds large fragments too weakly. A star marks what is adsorbed. Each fragment is alone in its cell on a clean face, where a film that grows is crowded and rough. Energies are electronic, with no zero-point energy unless they say so. The slab is Al48Ni36, with its lowest 48 atoms held, in a cell of 1.00 nm² by 25 Å, with a dipole correction. Its k-mesh is 2×2 shifted for structures and 3×3 shifted for energies, which are extrapolated from a Gaussian smearing of 0.2 eV. Each energy had a search for lower electronic states. rev-vdW-DF2's also tested for a magnet, and the other methods have spin only where it found one. Wavenumbers are with the slab held still, so by the reduced mass the stretch of a bond to one of its atoms is too low, by up to about half where that atom is much the lighter. Reactants and products are each at their lowest found, and apart, from runs that aren't among those timed here. Free molecules and solids were relaxed in rev-vdW-DF2 too, in cells and meshes of their own, and each method has one cutoff for them and the slab. Atoms count as bonded within 1.22 times the sum of their covalent radii plus 0.1 Å, and hollows of different stacking aren't told apart.", "search": "The learned potential PET-MAD began 18 scans and 40 guesses with the bonds half made, and refined the lowest, which it also tried at 24 other places. Another learned potential climbed from 32 copies of the lowest tops. DFT tried 1 of the lowest paths, and a lower one may exist. Moves between sites and conformers are taken to be faster than the step. One calculator jumped between all these structures, which is the likely cause of any warning on its trajectory's energy.", "known_errors": ["Against 15 barriers of small molecules on Ru, Rh, Ir and NiAl, derived from measurements (three are those of functionals that match molecular beams, one of them RPBE), the mean absolute error was 0.41 eV (46% of the mean size) in rev-vdW-DF2, 0.50 (55%) in r²SCAN+rVV10, 0.35 (39%) in optB88-vdW and 0.16 (18%) in RPBE. On average rev-vdW-DF2 put the 7 from the gas 0.56 eV (77%) too low, the 5 splittings on the surface 0.29 eV (31%) too low and the 3 recombinations 0.28 eV (22%) too high. In rev-vdW-DF2, 29 differences between them of over 0.2 eV (0.87 on average) were 58% off, and 86% had the right sign. So rev-vdW-DF2 missed our pass mark (0.2 eV and 25%, with differences under 50% off and 85% right in sign). RPBE met it. Trends between faces are barely tested. No measured case had a halogen, a precursor or a large ligand, or was on Mo or a silicide.", "A random 162 steps were searched again on PET-MAD alone, about three times as hard and from another seed. In rev-vdW-DF2 its top was over 0.1 eV lower (about 14% of a typical barrier) in 24, and that much higher in 11. Only 10 of the lower ones were converged saddles that lead to the products, and those were at most 0.5 eV lower.", "As a test of the program alone, VASP made r²SCAN+rVV10 single points on the same structures for 1099 steps of smaller fragments without spin. Its barriers differed from our DFT code's by a mean 0.004 eV (0.6% of their mean size), and by at most 0.03."], "outcome": "The top is a saddle that was converged on DFT's forces, with a negative curvature along its mode. DFT relaxations from its two sides gave the structures before and after it. Those could stop at 0.05 eV/Å, so either may be a shelf and no true minimum.", "top_above_the_reactants_eV": {"rev-vdW-DF2": 0.65, "r²SCAN+rVV10": 0.7, "optB88-vdW": 0.66, "RPBE": 0.61, "range": "0.09 eV, 14% of their mean size (0.05 eV without RPBE)"}, "top_above_the_free_molecule_eV": {"rev-vdW-DF2": -2.05, "r²SCAN+rVV10": -2.22, "optB88-vdW": -2.11, "RPBE": -1.23, "range": "0.99 eV, 52% of their mean size (0.17 eV without RPBE)", "signs": "agree"}, "reaction_energy_eV": {"rev-vdW-DF2": -0.29, "r²SCAN+rVV10": -0.28, "optB88-vdW": -0.35, "RPBE": -0.24, "range": "0.11 eV, 38% of their mean size (0.07 eV without RPBE)", "signs": "agree"}, "rates": {"about": "By transition-state theory, at kT/h over the highest in free energy of the top and the two sides, with no tunnelling, diffusion or count of equivalent paths. Where two fragments meet, a constant is per site, and is to be multiplied by both coverages. The adsorbate's atoms vibrate harmonically on a rigid slab, with imaginary modes and those under 50 cm⁻¹ raised to that, which understates the entropy of what is loosely bound.", "°C": [200, 300, 400], "forward": {"rev-vdW-DF2_zero_point_change_to_the_top_eV": -0.16, "rev-vdW-DF2_prefactor_over_the_top_at_300_°C_per_s": "3.5e+13", "log10_rate_constant_per_s": {"rev-vdW-DF2": [8.2, 9.2, 9.9], "r²SCAN+rVV10": [7.8, 8.9, 9.6], "optB88-vdW": [8.1, 9.1, 9.9], "RPBE": [8.7, 9.6, 10.3], "range": [0.9, 0.7, 0.7], "range_without_RPBE": [0.4, 0.3, 0.3]}}, "backward": {"rev-vdW-DF2_zero_point_change_to_the_top_eV": -0.02, "rev-vdW-DF2_prefactor_over_the_top_at_300_°C_per_s": "3.7e+13", "log10_rate_constant_per_s": {"rev-vdW-DF2": [3.7, 5.4, 6.7], "r²SCAN+rVV10": [3.4, 5.2, 6.5], "optB88-vdW": [3.0, 4.8, 6.2], "RPBE": [4.7, 6.3, 7.4], "range": [1.7, 1.5, 1.2], "range_without_RPBE": [0.7, 0.6, 0.5]}}, "from_the_gas": {"about": "Of an ideal gas that is trapped at every collision, and then either leaves or takes this step, on 15 sites a nm².", "collisions_per_site_and_s_at_10_Pa": [12000.0, 11000.0, 10000.0], "log10_chance_per_collision": {"rev-vdW-DF2": [0.0, 0.0, 0.0], "r²SCAN+rVV10": [0.0, 0.0, 0.0], "optB88-vdW": [0.0, 0.0, 0.0], "RPBE": [0.0, 0.0, 0.0], "range": [0.0, 0.0, 0.0], "range_without_RPBE": [0.0, 0.0, 0.0]}}}, "in_rev-vdW-DF2": {"apart": {"CH3NCH2*": "C to 1 Al; N to 2 Al", "CH3NCH*": "C to 2 Al; N to 2 Al", "H*": "H to 1 Al"}, "along_the_path": {"before": {"eV_against_the_top_on_the_structures_mesh": -0.66, "parting_C1–H3_Å": 1.11, "bonded": "C to 1 Al; N to 2 Al"}, "top": {"eV_against_the_top_on_the_structures_mesh": 0.0, "parting_C1–H3_Å": 1.56, "bonded": "C to 1 Al; H to 1 Al; N to 1 Al"}, "after": {"eV_against_the_top_on_the_structures_mesh": -0.36, "parting_C1–H3_Å": 2.93, "bonded": "C to 1 Al; H to 1 Al; N to 1 Al"}}, "at_the_top": {"bonds_to_the_slab_Å": {"C1–Al(s)": [2.02], "H3–Al(s)": [1.77], "N4–Al(s)": [1.92]}, "own_bonds_Å": {"C1–H2": 1.1, "C1–N4": 1.35, "N4–C5": 1.46, "C5–H6": 1.1, "C5–H7": 1.1, "C5–H8": 1.1}, "bader_charge_e": -1.57, "bader_charges_e": {"C1": -0.09, "H2": 0.03, "H3": -0.47, "N4": -1.39, "C5": 0.32, "H6": 0.0, "H7": 0.01, "H8": 0.01}, "work_function_eV": {"clean": 4.22, "with_it": 3.84}, "largest_move_of_a_slab_atom_Å": 0.12, "wavenumbers_cm-1": "726i 80 87 167 205 258 362 407 634 815 842 979 1079 1104 1243 1249 1381 1410 1427 1443 2898 2933 2958 3004", "structure_Å": "C1 0.00 0.00 1.81; H2 0.29 0.41 2.79; H3 1.45 -0.53 1.57; N4 -0.88 -1.02 1.83; C5 -1.04 -1.80 3.06; H6 -1.88 -2.50 2.96; H7 -0.13 -2.38 3.28; H8 -1.24 -1.13 3.91; Al(s) 0.01 0.96 0.03; Al(s) 2.34 -0.71 0.05; Al(s) -1.52 -1.46 0.08"}}, "notes": ["No barrier was sought between the gas and its adsorbed state."], "run_times": ["a search for a fragment's poses with the learned potential PET-MAD (92 atoms): 574 s on 16 vCPUs (AMD EPYC).", "a search for a step's saddles with the learned potential PET-MAD (92 atoms): 744 s on 16 vCPUs (Intel Xeon).", "rev-vdW-DF2 search for a saddle and its ends in our DFT code, with the learned potential PET-MAD choosing the steps (92 atoms): 850 s on 16 vCPUs (Intel Xeon).", "rev-vdW-DF2 relaxation of a slab in our DFT code (84 atoms): 53 s on 16 vCPUs (Intel Xeon).", "rev-vdW-DF2 single point on a slab in our DFT code, with a search for lower electronic states, 3 runs (84 to 92 atoms): 25 to 531 s each on 16 vCPUs (AMD EPYC, Intel Xeon).", "r²SCAN+rVV10 single point on a slab in our DFT code, with a search for lower electronic states, 2 runs (84 to 92 atoms): 214 to 228 s each on 16 vCPUs (Intel Xeon).", "optB88-vdW single point on a slab in our DFT code, with a search for lower electronic states, 2 runs (84 to 92 atoms): 37 to 91 s each on 16 vCPUs (AMD EPYC, Intel Xeon).", "RPBE single point on a slab in our DFT code, with a search for lower electronic states, 2 runs (84 to 92 atoms): 55 to 58 s each on 16 vCPUs (Intel Xeon).", "searches for saddles and their ends with a learned potential, and not DFT (92 atoms): 13 s on one shared H100.", "rev-vdW-DF2 force constants of an adsorbate by finite differences in our DFT code, 2 runs (92 atoms): 480 to 947 s each on 16 vCPUs (Intel Xeon)."]}